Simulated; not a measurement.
{"pair": "F–Mo", "atomic_numbers": [9, 42], "series": ["Short-range repulsion between F and another atom", "Short-range repulsion between Mo and another atom"], "about": "The energy of two neutral atoms as they're pushed together, over that of the separate atoms in the same method. It sets how an ion scatters and slows in plasma etching, sputtering and implantation. Each value is that of the lowest electronic state found with the nuclei at rest. A real collision can be too fast to stay in that state, and can eject electrons, and in a solid the neighbours change the last few eV.", "method": "All-electron calculations in PySCF, spin-unrestricted, with scalar relativity (spin-free X2C), Gaussian nuclei, density fitting and no spin–orbit coupling. The basis is Dyall's uncontracted all-electron triple-zeta one, to which we added even-tempered diffuse functions, and d and f functions in its gaps. It has no counterpoise correction. Of the functionals, r²SCAN is the main one, and only ωB97M-V has a term for dispersion.", "search": "At each distance r²SCAN searched the spins and the numbers of filled σ, π, δ and φ orbitals, in the like double-zeta basis, with real orbitals and the symmetry C2v. It moved one electron at a time, tried the neighbouring distances' configurations and orbitals, and tried opposite spins on the two atoms. The other methods ranked up to twelve of its configurations within 2 eV of its lowest, in that basis. Its own lowest few and each of theirs were then run in the triple-zeta basis, where each method gives its lowest. They all start from r²SCAN's orbitals, so they can miss a state that it puts higher or lacks, as where Hartree–Fock would part the two spins further, or slide into another of the same symmetry. No solution's stability was tested, so one may be a saddle point, and too high. For each free atom, up to eight within 2 eV were run in every method. A d-block atom was also run from every high-spin filling of its s and d orbitals, and of their hybrids. Under about 100 eV, Hartree–Fock then made a like search of its own for the pair, and gives the lower of its two results. MP2 and CCSD(T) weren't run on that search's states.", "correlated_methods": "CCSD(T) is unrestricted MP2 in the triple-zeta basis, plus the difference between CCSD(T) and MP2 in the double-zeta one, without its highest empty orbitals. For the pair it's the lowest over the configurations that are lowest in r²SCAN, ωB97M-V or MP2. A run with an amplitude over 0.6 has broken down, and isn't counted, for the pair or for an atom. CCSD(T) also needs the same Hartree–Fock determinant in both bases. So under 100 eV it isn't given where a jump in the difference between their MP2 correlation energies suggests otherwise, as at about 0.2% of points. MP2 and CCSD(T) correlate the outer 31 of the 51 electrons, and are given only at distances where a gap still lies between those and the rest. In MP2 tests of four heavy pairs that freeze shallow shells, that raised the repulsion by up to 4% at 20 to 110 eV, and by up to 16% at a few eV.", "formulas": "ZBL, Kr–C and Molière aren't calculations of this pair. They're the general screened Coulomb formulas that simulators of sputtering and implantation use, with the last two on Firsov's screening length, as in SDTrimSP's manual (Mutzke et al., report IPP 2019-02).", "numerical_checks": "A sample of 89 pairs was searched again, about twice as widely. Atoms with open d shells are the hardest to search, and there is one such atom in 39 of those pairs, and two in 14. Of the sample's 1845 distances, the second search was over 0.05 eV lower at 5 (at worst by 0.08 eV, for Mg–La at 2.2 Å, or 4% of its energy of 2.11 eV), and the first at 4 (at worst by 0.12 eV, for Br–Zr at 2 Å, or 7.1% of its energy of -1.67 eV). At 24 test geometries of 12 pairs, a much finer grid, exact integrals on the same density, and dropping fewer nearly dependent functions each moved r²SCAN's repulsion by at most 0.004 eV, and at most 0.7%.", "lab_check": "This sort of pair hasn't been checked against measurements, which we have only for pairs of noble gases. Pairs of noble gases missed our check against 26 curves of 14 pairs, which were fitted to the scattering of fast beams between 1954 and 1974, and mostly come from one review (Leonas, Sov. Phys. Usp. 15, 266 (1973)). At the middles of those curves, from 0.4 to 78 eV, r²SCAN's closest approach is off by a mean 5.4% (the mark was 5%, the signed mean is +3.7% and the worst 13%), CCSD(T)'s by 5.4% and the ZBL formula's by 9.7%. In its changes between pairs, of a mean 0.61 Å, r²SCAN is off by 21% (the mark was a third), with the right sign in 219 of the 222 over 0.1 Å.", "free_atoms_in_r²SCAN": {"F": {"spin": 1, "highest_filled_level_eV": -10.77}, "Mo": {"spin": 6, "highest_filled_level_eV": -4.82}}, "energies_eV": [{"distance_Å": 0.2, "r²SCAN": 7220.1, "LDA": 7207.2, "PBE0": 7218.5, "ωB97M-V": 7220.7, "Hartree–Fock": 7230.4, "ZBL": 7136.7, "Kr–C": 7102.8, "Molière": 6875.8}, {"distance_Å": 0.25, "r²SCAN": 4512.5, "LDA": 4502.0, "PBE0": 4511.0, "ωB97M-V": 4512.6, "Hartree–Fock": 4520.3, "ZBL": 4443.5, "Kr–C": 4465.1, "Molière": 4400.0}, {"distance_Å": 0.3, "r²SCAN": 2942.1, "LDA": 2933.0, "PBE0": 2940.6, "ωB97M-V": 2941.8, "Hartree–Fock": 2947.7, "MP2": 2942.5, "CCSD(T)": 2943.1, "ZBL": 2925.3, "Kr–C": 2969.4, "Molière": 3005.1}, {"distance_Å": 0.35, "r²SCAN": 1999.6, "LDA": 1991.4, "PBE0": 1998.3, "ωB97M-V": 1999.3, "Hartree–Fock": 2004.3, "MP2": 1999.4, "CCSD(T)": 1999.9, "ZBL": 2006.8, "Kr–C": 2054.6, "Molière": 2148.7}, {"distance_Å": 0.4, "r²SCAN": 1413.3, "LDA": 1405.8, "PBE0": 1412.1, "ωB97M-V": 1413.0, "Hartree–Fock": 1417.7, "MP2": 1412.9, "CCSD(T)": 1413.5, "ZBL": 1421.9, "Kr–C": 1464.9, "Molière": 1588.1}, {"distance_Å": 0.45, "r²SCAN": 1031.6, "LDA": 1024.6, "PBE0": 1030.5, "ωB97M-V": 1031.3, "Hartree–Fock": 1036.1, "MP2": 1031.2, "CCSD(T)": 1031.7, "ZBL": 1033.9, "Kr–C": 1069.5, "Molière": 1202.5}, {"distance_Å": 0.5, "r²SCAN": 767.6, "LDA": 761.3, "PBE0": 766.7, "ωB97M-V": 767.4, "Hartree–Fock": 772.2, "MP2": 767.0, "CCSD(T)": 767.7, "ZBL": 768.1, "Kr–C": 796.4, "Molière": 927.3}, {"distance_Å": 0.6, "r²SCAN": 425.4, "LDA": 420.5, "PBE0": 424.6, "ωB97M-V": 425.2, "Hartree–Fock": 429.2, "MP2": 424.6, "CCSD(T)": 425.2, "ZBL": 446.1, "Kr–C": 463.0, "Molière": 573.1}, {"distance_Å": 0.7, "r²SCAN": 234.6, "LDA": 230.5, "PBE0": 233.8, "ωB97M-V": 234.1, "Hartree–Fock": 237.5, "MP2": 233.7, "CCSD(T)": 234.1, "ZBL": 272.8, "Kr–C": 282.9, "Molière": 366.8}, {"distance_Å": 0.8, "r²SCAN": 132.6, "LDA": 129.0, "PBE0": 131.9, "ωB97M-V": 131.9, "Hartree–Fock": 135.3, "MP2": 131.6, "CCSD(T)": 132.1, "ZBL": 173.4, "Kr–C": 179.7, "Molière": 240.4}, {"distance_Å": 0.9, "r²SCAN": 77.3, "LDA": 73.99, "PBE0": 76.64, "ωB97M-V": 76.55, "Hartree–Fock": 80.13, "MP2": 76.41, "CCSD(T)": 76.81, "ZBL": 113.5, "Kr–C": 117.5, "Molière": 160.3}, {"distance_Å": 1.0, "r²SCAN": 46.03, "LDA": 42.85, "PBE0": 45.41, "ωB97M-V": 45.19, "Hartree–Fock": 49.11, "MP2": 45.2, "CCSD(T)": 45.57, "ZBL": 76.12, "Kr–C": 78.7, "Molière": 108.2}, {"distance_Å": 1.1, "r²SCAN": 27.14, "LDA": 24.19, "PBE0": 26.7, "ωB97M-V": 26.37, "Hartree–Fock": 30.31, "MP2": 26.38, "CCSD(T)": 26.56, "ZBL": 52.07, "Kr–C": 53.67, "Molière": 73.84}, {"distance_Å": 1.2, "r²SCAN": 15.15, "LDA": 12.33, "PBE0": 14.79, "ωB97M-V": 14.4, "Hartree–Fock": 18.55, "MP2": 14.37, "CCSD(T)": 14.56, "ZBL": 36.24, "Kr–C": 37.12, "Molière": 50.8}, {"distance_Å": 1.3, "r²SCAN": 7.654, "LDA": 4.972, "PBE0": 7.382, "ωB97M-V": 6.915, "Hartree–Fock": 10.62, "MP2": 6.912, "CCSD(T)": 7.034, "ZBL": 25.61, "Kr–C": 25.97, "Molière": 35.2}, {"distance_Å": 1.4, "r²SCAN": 2.332, "LDA": 0.578, "PBE0": 2.399, "ωB97M-V": 2.34, "Hartree–Fock": 4.953, "MP2": 2.213, "CCSD(T)": 2.498, "ZBL": 18.36, "Kr–C": 18.34, "Molière": 24.53}, {"distance_Å": 1.5, "r²SCAN": -1.14, "LDA": -2.682, "PBE0": -1.034, "ωB97M-V": -1.111, "Hartree–Fock": 1.33, "MP2": -1.231, "CCSD(T)": -0.954, "ZBL": 13.33, "Kr–C": 13.04, "Molière": 17.19}, {"distance_Å": 1.6, "r²SCAN": -3.18, "LDA": -4.583, "PBE0": -3.048, "ωB97M-V": -3.156, "Hartree–Fock": -0.859, "MP2": -3.253, "CCSD(T)": -3.029, "ZBL": 9.797, "Kr–C": 9.336, "Molière": 12.1}], "closest_approach": {"about": "The turning point of a head-on collision with that energy in the centre-of-mass frame, by interpolating each method's energies.", "values": [{"energy_eV": 1, "distance_Å": {"r²SCAN": 1.433, "LDA": 1.389, "PBE0": 1.436, "ωB97M-V": 1.434, "Hartree–Fock": 1.511, "MP2": 1.431, "CCSD(T)": 1.439, "ZBL": 2.464, "Kr–C": 2.3, "Molière": 2.337}, "formulas'_errors_in_%_of_r²SCAN's_distance": {"ZBL": 72.0, "Kr–C": 60.5, "Molière": 63.1}, "of_the_methods_but_Hartree–Fock": {"spread_in_%_of_r²SCAN's_distance": 3.5, "against_ZBL": "all stop the atoms closer together"}}, {"energy_eV": 3, "distance_Å": {"r²SCAN": 1.385, "LDA": 1.34, "PBE0": 1.386, "ωB97M-V": 1.384, "Hartree–Fock": 1.449, "MP2": 1.381, "CCSD(T)": 1.387, "ZBL": 2.021, "Kr–C": 1.95, "Molière": 2.007}, "formulas'_errors_in_%_of_r²SCAN's_distance": {"ZBL": 45.9, "Kr–C": 40.8, "Molière": 44.9}, "of_the_methods_but_Hartree–Fock": {"spread_in_%_of_r²SCAN's_distance": 3.4, "against_ZBL": "all stop the atoms closer together"}}, {"energy_eV": 10, "distance_Å": {"r²SCAN": 1.265, "LDA": 1.227, "PBE0": 1.26, "ωB97M-V": 1.253, "Hartree–Fock": 1.309, "MP2": 1.253, "CCSD(T)": 1.255, "ZBL": 1.593, "Kr–C": 1.579, "Molière": 1.655}, "formulas'_errors_in_%_of_r²SCAN's_distance": {"ZBL": 26.0, "Kr–C": 24.9, "Molière": 30.8}, "of_the_methods_but_Hartree–Fock": {"spread_in_%_of_r²SCAN's_distance": 3.0, "against_ZBL": "all stop the atoms closer together"}}, {"energy_eV": 30, "distance_Å": {"r²SCAN": 1.082, "LDA": 1.064, "PBE0": 1.079, "ωB97M-V": 1.077, "Hartree–Fock": 1.102, "MP2": 1.077, "CCSD(T)": 1.078, "ZBL": 1.254, "Kr–C": 1.259, "Molière": 1.344}, "formulas'_errors_in_%_of_r²SCAN's_distance": {"ZBL": 15.9, "Kr–C": 16.4, "Molière": 24.3}, "of_the_methods_but_Hartree–Fock": {"spread_in_%_of_r²SCAN's_distance": 1.7, "against_ZBL": "all stop the atoms closer together"}}, {"energy_eV": 100, "distance_Å": {"r²SCAN": 0.852, "LDA": 0.845, "PBE0": 0.85, "ωB97M-V": 0.85, "Hartree–Fock": 0.857, "MP2": 0.85, "CCSD(T)": 0.851, "ZBL": 0.931, "Kr–C": 0.94, "Molière": 1.02}, "formulas'_errors_in_%_of_r²SCAN's_distance": {"ZBL": 9.3, "Kr–C": 10.3, "Molière": 19.8}, "of_the_methods_but_Hartree–Fock": {"spread_in_%_of_r²SCAN's_distance": 0.7, "against_ZBL": "all stop the atoms closer together"}}, {"energy_eV": 300, "distance_Å": {"r²SCAN": 0.658, "LDA": 0.656, "PBE0": 0.658, "ωB97M-V": 0.658, "Hartree–Fock": 0.66, "MP2": 0.658, "CCSD(T)": 0.658, "ZBL": 0.68, "Kr–C": 0.688, "Molière": 0.747}, "formulas'_errors_in_%_of_r²SCAN's_distance": {"ZBL": 3.3, "Kr–C": 4.4, "Molière": 13.5}, "of_the_methods_but_Hartree–Fock": {"spread_in_%_of_r²SCAN's_distance": 0.4, "against_ZBL": "all stop the atoms closer together"}}, {"energy_eV": 1000, "distance_Å": {"r²SCAN": 0.4551, "LDA": 0.454, "PBE0": 0.455, "ωB97M-V": 0.4551, "Hartree–Fock": 0.4559, "MP2": 0.4551, "CCSD(T)": 0.4552, "ZBL": 0.4555, "Kr–C": 0.4611, "Molière": 0.4852}, "formulas'_errors_in_%_of_r²SCAN's_distance": {"ZBL": 0.1, "Kr–C": 1.3, "Molière": 6.6}, "of_the_methods_but_Hartree–Fock": {"spread_in_%_of_r²SCAN's_distance": 0.3, "against_ZBL": "all stop the atoms closer together"}}, {"energy_eV": 3000, "distance_Å": {"r²SCAN": 0.2976, "LDA": 0.2972, "PBE0": 0.2975, "ωB97M-V": 0.2976, "Hartree–Fock": 0.2978, "ZBL": 0.2968, "Kr–C": 0.2987, "Molière": 0.3002}, "formulas'_errors_in_%_of_r²SCAN's_distance": {"ZBL": -0.3, "Kr–C": 0.4, "Molière": 0.9}, "of_the_methods_but_Hartree–Fock": {"spread_in_%_of_r²SCAN's_distance": 0.1, "against_ZBL": "all stop the atoms farther apart"}}]}, "momentum_transfer_cross_section": {"about": "The classical scattering integral of 1 − cos θ over the impact area, at that energy in the centre-of-mass frame, by our own quadrature. A calculated curve counts only where it's positive, so the pair's attraction is left out. The nuclear stopping is the energy that the moving atom loses to one at rest, integrated over the impact area, and so is that area times half its loss in a head-on collision. It's for the elements' mean masses, and leaves out electronic stopping.", "values": [{"energy_eV": 100, "area_Å²": {"r²SCAN": 2.69, "LDA": 2.63, "PBE0": 2.68, "ωB97M-V": 2.67, "Hartree–Fock": 2.74, "MP2": 2.67, "CCSD(T)": 2.68, "ZBL": 3.29, "Kr–C": 3.35, "Molière": 3.91}, "formulas'_errors_in_%_of_r²SCAN's_area": {"ZBL": 22.3, "Kr–C": 24.6, "Molière": 45.4}, "nuclear_stopping": {"F on Mo": {"energy_in_the_laboratory_eV": 120, "eV_Å²": {"r²SCAN": 88.9, "ZBL": 109.0}}, "Mo on F": {"energy_in_the_laboratory_eV": 605, "eV_Å²": {"r²SCAN": 449.0, "ZBL": 549.0}}}}, {"energy_eV": 300, "area_Å²": {"r²SCAN": 1.64, "LDA": 1.62, "PBE0": 1.63, "ωB97M-V": 1.64, "Hartree–Fock": 1.65, "MP2": 1.63, "CCSD(T)": 1.64, "ZBL": 1.82, "Kr–C": 1.86, "Molière": 2.21}, "formulas'_errors_in_%_of_r²SCAN's_area": {"ZBL": 11.1, "Kr–C": 13.6, "Molière": 34.8}, "nuclear_stopping": {"F on Mo": {"energy_in_the_laboratory_eV": 359, "eV_Å²": {"r²SCAN": 162.0, "ZBL": 180.0}}, "Mo on F": {"energy_in_the_laboratory_eV": 1815, "eV_Å²": {"r²SCAN": 820.0, "ZBL": 911.0}}}}, {"energy_eV": 1000, "area_Å²": {"r²SCAN": 0.851, "LDA": 0.846, "PBE0": 0.85, "ωB97M-V": 0.851, "Hartree–Fock": 0.853, "MP2": 0.85, "CCSD(T)": 0.851, "ZBL": 0.858, "Kr–C": 0.88, "Molière": 1.01}, "formulas'_errors_in_%_of_r²SCAN's_area": {"ZBL": 0.9, "Kr–C": 3.4, "Molière": 18.7}, "nuclear_stopping": {"F on Mo": {"energy_in_the_laboratory_eV": 1198, "eV_Å²": {"r²SCAN": 281.0, "ZBL": 284.0}}, "Mo on F": {"energy_in_the_laboratory_eV": 6050, "eV_Å²": {"r²SCAN": 1420.0, "ZBL": 1430.0}}}}, {"energy_eV": 3000, "area_Å²": {"r²SCAN": 0.389, "LDA": 0.387, "PBE0": 0.388, "ωB97M-V": 0.389, "Hartree–Fock": 0.389, "ZBL": 0.387, "Kr–C": 0.395, "Molière": 0.419}, "formulas'_errors_in_%_of_r²SCAN's_area": {"ZBL": -0.4, "Kr–C": 1.6, "Molière": 7.8}, "nuclear_stopping": {"F on Mo": {"energy_in_the_laboratory_eV": 3594, "eV_Å²": {"r²SCAN": 385.0, "ZBL": 384.0}}, "Mo on F": {"energy_in_the_laboratory_eV": 18151, "eV_Å²": {"r²SCAN": 1950.0, "ZBL": 1940.0}}}}]}, "electronic_states": {"about": "In r²SCAN. The screening is the energy as a share of the bare nuclei's repulsion. The spin is the excess of electrons with one spin over those with the other, or 2S. Where S² is well over S(S + 1), the determinant mixes several spin states, and its spin needn't be the true ground state's. Other methods' spins are given where their lowest configuration's differs. A dipole is positive if the second atom's end is. The next configuration's energy is over the lowest's, and is given only where one that was run lies within 1 eV. It has to differ in its numbers of σ, π, δ or φ electrons, or of doubly filled orbitals.", "values": [{"distance_Å": 0.2, "screening": 0.265, "electrons": "23 σ, 20 π, 8 δ", "spin": 1, "S²": 0.75, "highest_filled_level_eV": -2.84, "dipole_D": -1.78, "next_configuration_eV": 0.61, "starts_tried": 5}, {"distance_Å": 0.25, "screening": 0.207, "electrons": "23 σ, 20 π, 8 δ", "spin": 1, "S²": 0.75, "highest_filled_level_eV": -2.92, "dipole_D": -1.77, "next_configuration_eV": 0.7, "starts_tried": 6}, {"distance_Å": 0.3, "screening": 0.162, "electrons": "23 σ, 20 π, 8 δ", "spin": 1, "S²": 0.75, "highest_filled_level_eV": -2.98, "dipole_D": -1.77, "next_configuration_eV": 0.59, "starts_tried": 6}, {"distance_Å": 0.35, "screening": 0.129, "electrons": "23 σ, 20 π, 8 δ", "spin": 1, "S²": 0.75, "highest_filled_level_eV": -3.02, "dipole_D": -1.83, "next_configuration_eV": 0.41, "starts_tried": 6}, {"distance_Å": 0.4, "screening": 0.104, "electrons": "23 σ, 20 π, 8 δ", "spin": 1, "S²": 0.75, "highest_filled_level_eV": -3.04, "dipole_D": -1.95, "next_configuration_eV": 0.28, "starts_tried": 6}, {"distance_Å": 0.45, "screening": 0.0853, "electrons": "23 σ, 20 π, 8 δ", "spin": 1, "S²": 0.75, "highest_filled_level_eV": -3.03, "dipole_D": -2.32, "next_configuration_eV": 0.23, "starts_tried": 6}, {"distance_Å": 0.5, "screening": 0.0705, "electrons": "23 σ, 20 π, 8 δ", "spin": 1, "S²": 0.75, "highest_filled_level_eV": -2.89, "dipole_D": -3.53, "next_configuration_eV": 0.3, "starts_tried": 6}, {"distance_Å": 0.6, "screening": 0.0469, "electrons": "23 σ, 20 π, 8 δ", "spin": 1, "S²": 0.75, "highest_filled_level_eV": -3.02, "dipole_D": -2.47, "next_configuration_eV": 0.77, "starts_tried": 6}, {"distance_Å": 0.7, "screening": 0.0302, "electrons": "23 σ, 20 π, 8 δ", "spin": 1, "S²": 0.75, "highest_filled_level_eV": -3.23, "dipole_D": -2.1, "starts_tried": 14}, {"distance_Å": 0.8, "screening": 0.0195, "electrons": "23 σ, 20 π, 8 δ", "spin": 1, "S²": 0.75, "highest_filled_level_eV": -3.29, "dipole_D": -2.9, "starts_tried": 14}, {"distance_Å": 0.9, "screening": 0.0128, "electrons": "23 σ, 20 π, 8 δ", "spin": 1, "S²": 0.75, "highest_filled_level_eV": -3.31, "dipole_D": -3.26, "next_configuration_eV": 0.92, "starts_tried": 14}, {"distance_Å": 1.0, "screening": 0.00846, "electrons": "23 σ, 20 π, 8 δ", "spin": 1, "S²": 0.75, "highest_filled_level_eV": -2.95, "dipole_D": -3.0, "next_configuration_eV": 0.3, "starts_tried": 18}, {"distance_Å": 1.1, "screening": 0.00548, "electrons": "24 σ, 20 π, 7 δ", "spin": 1, "S²": 0.76, "highest_filled_level_eV": -3.88, "dipole_D": -3.24, "next_configuration_eV": 0.18, "starts_tried": 19}, {"distance_Å": 1.2, "screening": 0.00334, "electrons": "24 σ, 20 π, 7 δ", "spin": 1, "S²": 0.76, "highest_filled_level_eV": -4.01, "dipole_D": -2.54, "next_configuration_eV": 0.48, "starts_tried": 19}, {"distance_Å": 1.3, "screening": 0.00183, "electrons": "24 σ, 20 π, 7 δ", "spin": 1, "S²": 0.77, "highest_filled_level_eV": -4.12, "dipole_D": -1.78, "spin_in_other_methods": {"Hartree–Fock": 5}, "next_configuration_eV": 0.15, "starts_tried": 21}, {"distance_Å": 1.4, "screening": 0.0006, "electrons": "23 σ, 22 π, 6 δ", "spin": 5, "S²": 8.75, "highest_filled_level_eV": -3.47, "dipole_D": -1.39, "spin_in_other_methods": {"LDA": 3, "ωB97M-V": 3, "CCSD(T)": 3}, "next_configuration_eV": 0.39, "starts_tried": 17}, {"distance_Å": 1.5, "screening": -0.000314, "electrons": "23 σ, 22 π, 6 δ", "spin": 5, "S²": 8.75, "highest_filled_level_eV": -3.83, "dipole_D": -0.33, "next_configuration_eV": 0.82, "starts_tried": 17}, {"distance_Å": 1.6, "screening": -0.000935, "electrons": "23 σ, 22 π, 6 δ", "spin": 5, "S²": 8.76, "highest_filled_level_eV": -4.21, "dipole_D": 0.64, "starts_tried": 17}]}, "convergence_with_the_basis": [{"distance_Å": 0.3, "r²SCAN_eV": {"double_zeta": 2955.8, "triple_zeta": 2942.1, "quadruple_zeta": 2940.8}, "triple_over_quadruple_in_%": 0.0}, {"distance_Å": 0.7, "r²SCAN_eV": {"double_zeta": 237.5, "triple_zeta": 234.6, "quadruple_zeta": 234.0}, "triple_over_quadruple_in_%": 0.2}, {"distance_Å": 1.1, "r²SCAN_eV": {"double_zeta": 27.61, "triple_zeta": 27.14, "quadruple_zeta": 26.99}, "triple_over_quadruple_in_%": 0.5}, {"distance_Å": 1.4, "r²SCAN_eV": {"double_zeta": 2.458, "triple_zeta": 2.332, "quadruple_zeta": 2.305}, "triple_over_quadruple_in_%": 1.2}], "against_VASP": {"about": "How close VASP's PAW files can come. These are other runs than those above: r²SCAN without spin and with Fermi smearing of 0.3 eV, for the pair and its atoms, so that both codes treat spin and occupations alike. The values are free energies. VASP had its PBE-made files, a cubic box of 11 Å and the stated cutoff. Its error is against PySCF with all electrons, and includes those of its frozen cores, its overlapping spheres, its cutoff and its box, and that of PySCF's basis. The box's reached 3.5% in tests with Cs, at 3 eV. VASP's error is given as a percentage only where the all-electron repulsion is over 3 eV. A null is a run that didn't converge or finish, as VASP's may not where its spheres overlap far.", "values": [{"distance_Å": 0.8, "all_electrons_eV": 128.1, "VASP_eV": {"F and Mo at 400 eV": 122.1, "F and Mo_pv at 400 eV": 176.0, "F_h_GW and Mo_sv_GW at 900 eV": 137.0}, "error_in_%": {"F and Mo at 400 eV": -4.7, "F and Mo_pv at 400 eV": 37.4, "F_h_GW and Mo_sv_GW at 900 eV": 6.9}}, {"distance_Å": 0.9, "all_electrons_eV": 72.77, "VASP_eV": {"F and Mo at 400 eV": 78.01, "F and Mo_pv at 400 eV": 104.0, "F_h_GW and Mo_sv_GW at 900 eV": 75.92}, "error_in_%": {"F and Mo at 400 eV": 7.2, "F and Mo_pv at 400 eV": 42.9, "F_h_GW and Mo_sv_GW at 900 eV": 4.3}}, {"distance_Å": 1.0, "all_electrons_eV": 41.37, "VASP_eV": {"F and Mo at 400 eV": 48.62, "F and Mo_pv at 400 eV": 57.16, "F_h_GW and Mo_sv_GW at 900 eV": 42.57}, "error_in_%": {"F and Mo at 400 eV": 17.5, "F and Mo_pv at 400 eV": 38.2, "F_h_GW and Mo_sv_GW at 900 eV": 2.9}}, {"distance_Å": 1.1, "all_electrons_eV": 22.47, "VASP_eV": {"F and Mo at 400 eV": 28.57, "F and Mo_pv at 400 eV": 28.03, "F_h_GW and Mo_sv_GW at 900 eV": 22.94}, "error_in_%": {"F and Mo at 400 eV": 27.2, "F and Mo_pv at 400 eV": 24.8, "F_h_GW and Mo_sv_GW at 900 eV": 2.1}}, {"distance_Å": 1.2, "all_electrons_eV": 10.63, "VASP_eV": {"F and Mo at 400 eV": 14.7, "F and Mo_pv at 400 eV": 11.46, "F_h_GW and Mo_sv_GW at 900 eV": 10.8}, "error_in_%": {"F and Mo at 400 eV": 38.3, "F and Mo_pv at 400 eV": 7.8, "F_h_GW and Mo_sv_GW at 900 eV": 1.6}}, {"distance_Å": 1.3, "all_electrons_eV": 3.195, "VASP_eV": {"F and Mo at 400 eV": 5.459, "F and Mo_pv at 400 eV": 2.716, "F_h_GW and Mo_sv_GW at 900 eV": 3.249}, "error_in_%": {"F and Mo at 400 eV": 70.9, "F and Mo_pv at 400 eV": -15.0, "F_h_GW and Mo_sv_GW at 900 eV": 1.7}}, {"distance_Å": 1.4, "all_electrons_eV": -1.375, "VASP_eV": {"F and Mo at 400 eV": -0.236, "F and Mo_pv at 400 eV": -1.795, "F_h_GW and Mo_sv_GW at 900 eV": -1.361}}, {"distance_Å": 1.5, "all_electrons_eV": -4.092, "VASP_eV": {"F and Mo at 400 eV": -3.485, "F and Mo_pv at 400 eV": -4.23, "F_h_GW and Mo_sv_GW at 900 eV": -4.087}}, {"distance_Å": 1.6, "all_electrons_eV": -5.608, "VASP_eV": {"F and Mo at 400 eV": -5.234, "F and Mo_pv at 400 eV": -5.594, "F_h_GW and Mo_sv_GW at 900 eV": -5.604}}, {"distance_Å": 1.8, "all_electrons_eV": -6.602, "VASP_eV": {"F and Mo at 400 eV": -6.449, "F and Mo_pv at 400 eV": -6.562, "F_h_GW and Mo_sv_GW at 900 eV": -6.6}}, {"distance_Å": 2.0, "all_electrons_eV": -6.328, "VASP_eV": {"F and Mo at 400 eV": -6.276, "F and Mo_pv at 400 eV": -6.311, "F_h_GW and Mo_sv_GW at 900 eV": -6.326}}]}, "run_times": ["a free atom's levels in PySCF, in r²SCAN and then Hartree–Fock, to choose its frozen core, 2 runs (1 atoms): 3 to 10 s each on 16 vCPUs (AMD EPYC).", "all-electron runs of a free atom in PySCF: a search of its configurations in r²SCAN, and then LDA, PBE0, ωB97M-V, Hartree–Fock, MP2 and CCSD(T), 2 runs (1 atoms): 6 to 226 s each on 16 vCPUs (AMD EPYC).", "all-electron runs of the pair at each distance in PySCF: a search of its configurations in r²SCAN, and then LDA, PBE0, ωB97M-V, Hartree–Fock, MP2 and CCSD(T) (2 atoms): 2,483 s on 32 vCPUs (Intel Xeon).", "a search of the pair's configurations, in all-electron Hartree–Fock in PySCF (2 atoms): 766 s on 16 vCPUs (AMD EPYC).", "all-electron runs of a free atom in PySCF, from each high-spin filling of its s and d orbitals: r²SCAN, LDA, PBE0, ωB97M-V, Hartree–Fock, MP2 and CCSD(T) (1 atoms): 265 s on 16 vCPUs (Intel Xeon).", "all-electron r²SCAN single points without spin in PySCF, of the pair and its atoms (2 atoms): 70 s on 16 vCPUs (AMD EPYC)."]}